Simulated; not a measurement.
{"formula": "Cr2Pd9Te", "space_group": "P4/mmm", "property": "magnetic moments under pressure", "method": {"name": "r²SCAN, from cells of slightly less and more volume with the shape and atoms relaxed, at 0 K", "program": "dft", "known_error": "In our tests of r²SCAN on three strongly magnetic metals, the net moment's fall with pressure was within 12% of the measured one in two of them, but three times too small in YFe₂, and in 29 crystals whose d ln m/d ln V was 1 or more, another meta-GGA found no magnetic order in half, and typically differed by a factor of two in the rest."}, "notes": ["The values leave out spin–orbit coupling.", "The remaining notes are on the crystal's structure and ground state.", "r²SCAN can give a metal moments that are too large, or that the real one lacks, and can choose the wrong order."], "values": {"log_moment_slope_with_log_volume": 0.52, "hydrostatic_bulk_modulus_GPa": 159}, "structure": {"cell": {"a": 3.951, "c": 11.837}, "sites": [["Cr", "2g", 0, 0, 0.3402], ["Pd", "1c", 0.5, 0.5, 0], ["Pd", "2e", 0, 0.5, 0.5], ["Pd", "2h", 0.5, 0.5, 0.3383], ["Pd", "4i", 0, 0.5, 0.1766], ["Te", "1a", 0, 0, 0]], "relaxed_in": "r²SCAN", "starting_structure": "a calculated one from the Alexandria database"}, "ground_state": {"method": "r²SCAN", "program": "dft", "energy_above_hull_meV_per_atom": 37, "magnetic_order": "antiferromagnetic"}, "notes_on_the_results": {"notes": ["With 2% less and more volume (steps of 0.02 in ln V), and the shape and atoms relaxed, in the same magnetic order, the pressure changes by +3.35 and −3.01 GPa, which is a bulk modulus of 159 GPa. Each 1% of volume changes a by 0.31% and c by 0.38%.", "The integral of the spin density's size, which is 0.67 μB per atom, changes by −1.06% when squeezed and by +1.02% when stretched, so d ln m/d ln V is 0.52."]}, "run_times": {"this_property": ["r²SCAN relaxation in a fixed cell, 7 runs (24 atoms, 294 k-points, spin-polarised): from 1.9 min (2 steps) to 3.2 min (3 steps) on 16 vCPUs (Intel Xeon), summing to 16 min."]}}